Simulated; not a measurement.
{"formula": "CaLa2Rh4Sn3", "space_group": "P-4m2", "property": "Bader charges", "method": {"name": "r²SCAN, with Bader's analysis of the density", "program": "our DFT code", "known_error": "In our tests on over 100 crystals, our DFT code's and VASP's mean charges of an element differed by 0.01 e in the median, and by about 0.3 e at most, in perchlorates, where our DFT code's match a calculation with all the electrons."}, "notes": ["Sites are numbered by element in the order of the structure's list, and are given only where an element's atoms differ by 0.05 e or more.", "A Bader charge is not an oxidation state: in a salt it's usually smaller, and in an alloy it also counts how the atoms share the space.", "Our own script averages the atoms' charges, and gives any maximum of the density on a bond between two like atoms of a non-metal or metalloid to those atoms.", "Electrons between the atoms, as in an electride, count as an atom's unless the density has a maximum there.", "The values leave out spin–orbit coupling."], "values": {"mean_charges_e": {"Ca": 1.24, "La": 1.57, "Rh": -1.08, "Sn": -0.02}, "charges_of_unlike_sites_e": {"Rh1": -0.8, "Rh2": -0.82, "Rh3": -1.36, "Sn1": -0.34, "Sn2": 0.15}, "mean_basin_volumes_Å3": {"Ca": 12.8, "La": 23.3, "Rh": 24.0, "Sn": 22.7}}, "structure": {"cell": {"a": 4.42, "c": 11.434}, "sites": [["Ca", "1a", 0, 0, 0], ["La", "2g", 0, 0.5, 0.262], ["Rh", "1c", 0.5, 0.5, 0.5], ["Rh", "1d", 0, 0, 0.5], ["Rh", "2g", 0, 0.5, 0.8518], ["Sn", "1b", 0.5, 0.5, 0], ["Sn", "2g", 0, 0.5, 0.6232]], "relaxed_in": "r²SCAN", "starting_structure": "a calculated one from the Alexandria database"}, "ground_state": {"method": "r²SCAN", "program": "our DFT code", "energy_above_hull_meV_per_atom": 66, "magnetic_order": "none"}, "run_times": {"this_property": ["Our DFT code, r²SCAN single point with Bader charges (10 atoms, 384 k-points): 46 s on 4 vCPUs (AMD EPYC)."]}}